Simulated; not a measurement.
{"formula": "CsKNaAs", "space_group": "P-3m1", "property": "spin–orbit splittings at the band edges", "method": {"name": "r²SCAN with spin–orbit coupling", "program": "dft", "known_error": "In our tests on 11 semiconductors with no atom heavier than tellurium, r²SCAN's split-off energies were typically 5% under the measured ones (in Carrier and Wei, arXiv:cond-mat/0403409), while its gaps are usually too narrow, and its spin splittings have had only one test against measurement (Sakano et al., arXiv:1205.3005)."}, "notes": ["The bands, and so the gap, were made self-consistent with spin–orbit coupling, with no atom moved.", "The crystal has an inversion, which with time reversal keeps every level twofold, so no band's spins are split."], "caution": "The crystal's structure or ground state is in some doubt; see the notes after the results.", "values": {"r²SCAN_gap_without_the_coupling_eV": 0.74, "r²SCAN_gap_with_the_coupling_eV": 0.67, "valence_top_at": "Γ", "conduction_bottom_at": "Γ", "valence_spin_splitting_meV": 0, "valence_spin_splitting_coefficient_α_eV_Å": 0, "conduction_spin_splitting_meV": 0, "conduction_spin_splitting_coefficient_α_eV_Å": 0}, "structure": {"cell": {"a": 5.352, "c": 11.432}, "sites": [["Cs", "2d", "1/3", "2/3", 0.0994], ["K", "2d", "1/3", "2/3", 0.4212], ["Na", "2c", 0, 0, 0.2818], ["As", "2d", "1/3", "2/3", 0.7255]], "relaxed_in": "r²SCAN+rVV10", "starting_structure": "a calculated one from the Open Quantum Materials Database"}, "ground_state": {"method": "r²SCAN+rVV10", "program": "dft", "energy_above_hull_meV_per_atom": 0, "magnetic_order": "none"}, "notes_on_the_results": {"notes": ["Without the coupling, neither edge is a threefold level that lies clear of the other bands, so no split-off energy is given.", "The remaining notes are on the crystal's structure and ground state.", "At its size, the gap in r²SCAN+rVV10 is typically 20 to 40% too narrow, by our tests, and can be under half the real one."]}, "run_times": {"this_property": ["r²SCAN single point, 2 runs (8 atoms): 8 s (50 k-points) and 13 s (196 k-points) on 4 vCPUs (Intel Xeon).", "r²SCAN single point with band energies, 2 runs (8 atoms, 108 k-points): 7 s (bands at 4 k-points) and 10 s (bands at 81 k-points) on 4 vCPUs (AMD EPYC).", "r²SCAN+SOC single point with band energies (8 atoms, 75 k-points, with a search for the band edges over many further k-points): 8 s on 16 vCPUs (AMD EPYC).", "Together these used 4.7 vCPU-minutes."]}}